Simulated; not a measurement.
{"formula": "Pb4Zr3TiO12", "space_group": "P1", "property": "surface energy and band edges", "of": {"face": "(1 1 0)", "terminations": ["half a plane of O, with Pb at 0.34 Å beneath it as cut", "half a plane of O, with Zr at 0.40 Å, Pb at 0.85 Å, 2 O at 1.04 Å, O at 1.15 Å and Zr at 1.67 Å beneath it as cut"]}, "method": {"name": "r²SCAN on a slab", "program": "dft"}, "notes": ["The cut leaves half of one plane on each side, and a face that ends in a whole plane can have very different values.", "The slab's two sides differ, so its energy and stress are their means, and any pair of numbers is in the order of the terminations.", "The slab is bare and stoichiometric. A learned potential (PET-OMat) chose its cut.", "The values leave out spin–orbit coupling.", "The remaining notes are on the crystal's structure and ground state.", "In a wide-gap oxide of Ti, V, Nb, Ta, Mo or W, the gap in r²SCAN is typically 0 to 15% below the measured edge of absorption, by our tests.", "With spin–orbit coupling a gap in r²SCAN is usually too narrow, so it needn't be nearer the real one than the gap without."], "caution": "Some of these results are doubtful; see the notes after them.", "values": {"mean_surface_energy_J_per_m2": null, "ionisation_energy_eV": null, "electron_affinity_eV": null}, "structure": {"cell": {"a": 5.81, "b": 5.876, "c": 10.075, "alpha": 73.4, "beta": 90.15, "gamma": 60.12}, "sites": [["Pb", "1a", 0, 0, 0], ["Pb", "1a", 0.2376, 0.5019, 0.7444], ["Pb", "1a", 0.4798, 0.0087, 0.476], ["Pb", "1a", 0.7277, 0.5178, 0.2364], ["Zr", "1a", 0.1369, 0.6946, 0.3721], ["Zr", "1a", 0.6442, 0.6903, 0.8777], ["Zr", "1a", 0.892, 0.1885, 0.6255], ["Ti", "1a", 0.3901, 0.1994, 0.1219], ["O", "1a", 0.0122, 0.8871, 0.5159], ["O", "1a", 0.0321, 0.3847, 0.0228], ["O", "1a", 0.0361, 0.3901, 0.4848], ["O", "1a", 0.2971, 0.8864, 0.7402], ["O", "1a", 0.3059, 0.9024, 0.2602], ["O", "1a", 0.3111, 0.3876, 0.2541], ["O", "1a", 0.5038, 0.9061, 0.0148], ["O", "1a", 0.5144, 0.39, 0.5116], ["O", "1a", 0.5263, 0.3901, -0.0004], ["O", "1a", 0.7748, 0.9036, 0.2382], ["O", "1a", 0.8227, 0.8853, 0.7706], ["O", "1a", 0.82, 0.3858, 0.7708]], "relaxed_in": "r²SCAN", "starting_structure": "a calculated one from the Materials Project", "slab": {"atoms": 200, "thickness_A": 24.9, "surface_cell": {"a": 10.08, "b": 11.71, "gamma": 73.1}}}, "ground_state": {"method": "r²SCAN", "program": "dft", "energy_above_hull_meV_per_atom": 35, "magnetic_order": "none"}, "notes_on_the_results": {"notes": ["As cut, the slab has an electric field inside, from a polar cut or from charge that passes between its sides, and it wasn't relaxed. Another termination of this face needn't have one. Such a field tilts a slab's levels, and makes its energy depend on its thickness. So its figures are unreliable, and none is given as a value.", "The cut breaks 7.1 Pb–O (2.42 to 2.76 Å), 5.3 Zr–O (2.01 to 2.21 Å) and 3.5 Ti–O (2.12 to 2.17 Å) bonds per nm², besides 5.3 Pb–O (2.82 to 2.90 Å) contacts, for the two new faces together."], "on_the_method": {"known_error": "None applies, since it gives no value."}}, "run_times": {"this_property": ["The learned potential PET-OMat, first guess at the structure, which DFT may not use (20 atoms): 10 s on 4 vCPUs (AMD EPYC).", "The learned potential PET-OMat, screening and relaxations of candidate slabs, 6 runs (at most 128 atoms): from 2.5 min (1 face) to 12 min (18 faces) on 16 vCPUs, summing to 34 min.", "r²SCAN single point, 12 runs: from 14 s (40 atoms, 20 k-points) to 7.7 min (100 atoms, 50 k-points, cell with vacuum) on 16 vCPUs (AMD EPYC), summing to 35 min.", "r²SCAN single point, 2 runs (20 atoms, 48 k-points): 18 to 27 s each on 4 vCPUs (AMD EPYC).", "r²SCAN single point, 4 runs (200 atoms, cell with vacuum): from 9.6 min to 13 min (both of those: 30 k-points) on 32 vCPUs (AMD EPYC), summing to 43 min.", "r²SCAN single point, 14 runs: from 12 s (40 atoms, 20 k-points) to 7.1 min (100 atoms, 50 k-points, cell with vacuum) on 16 vCPUs, summing to 36 min.", "r²SCAN single point, 2 runs (20 atoms): 21 s (40 k-points) and 23 s (48 k-points) on 4 vCPUs (AMD EPYC).", "r²SCAN single point with band energies (20 atoms, 24 k-points, bands at 1 k-point): 17 s on 4 vCPUs (AMD EPYC).", "HSE06 single point with band energies (20 atoms, 24 k-points, bands at 3 k-points): 43 s on 16 vCPUs (AMD EPYC).", "Together these used 51 vCPU-hours.", "These runs were for 10 cuts of its faces together."]}}